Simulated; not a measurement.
{"property": "adsorption energy", "adsorbate": "MoF6", "adsorbate_name": "molybdenum hexafluoride", "adsorbate_formula": "F6Mo", "surface": "bare hexagonal La₂O₃(0001)", "series": ["Adsorption of compounds of Mo on bare hexagonal La₂O₃(0001), changing the ligands", "Adsorption of the compounds MF6 on bare hexagonal La₂O₃(0001), changing the central atom M", "Adsorption of MoF6 on bare oxides, changing the oxide"], "definition": "The energy of the slab with one adsorbate, less those of the relaxed clean slab and the free adsorbate, so that a negative one means binding. It has no zero-point, thermal or spin–orbit term.", "method": "Plane-wave PAW DFT, with a dipole correction and Gaussian smearing of 0.01 eV, extrapolated to none. r²SCAN+rVV10 relaxed the slabs at a cutoff of 570 eV with the Γ point. rev-vdW-DF2, RPBE-D3, HSE06-D3 and ωB97M-V are self-consistent single points on those structures, at 510 eV (570 for ωB97M-V). D3 is the dftd3 library's, with zero damping for RPBE and Becke–Johnson damping for HSE06. The free adsorbate is in a box, at Γ. The DFT code's cutoffs are the middle of a smooth edge, and its single points have its search for lower electronic states. The slab's runs have no spin, and that with the adsorbate was tested for a magnetic state.", "slab": "The slab was cut from the bulk crystal, with 2 layers of five planes, of which the lowest is held. Its back is bare and relaxed. Its cell has 54 O and 36 La, and one adsorbate on one side, which is 0.83 per nm².", "search": "The learned potential PET-MAD with D3 and another learned potential proposed poses from 240 starts and 48 further moves. DFT took a few steps in 10 trials, and went on to relax 3. The search was for the whole molecule, and didn't look for its reactions, whose products may lie much lower. Starts were put in contact, so a barrier may lie between the gas and a structure here.", "known_errors": "Against 25 measured energies of small molecules on bare MgO, TiO₂ and ZnO, r²SCAN+rVV10 passed our check. It missed them by 0.12 eV on average (20% of their mean), always binding too strongly, and changes between like cases by 0.08 eV (23%). The other methods' errors in the energies were 9% in rev-vdW-DF2, 17% in RPBE-D3, 24% in HSE06-D3 and 19% in ωB97M-V. None of those adsorbates had F or Mo, so this case counts as unchecked. In 76 adsorptions of molecules on silicon and, less often, its oxide and nitride, mostly weak ones, the mean differences from our values corrected to CCSD(T) were 8% (0.05 eV) for r²SCAN+rVV10, 10% for rev-vdW-DF2, 12% for ωB97M-V, 15% for RPBE-D3 and 17% for HSE06-D3. In 70 random cases, two searches that were at least as thorough as this one differed by over 0.05 eV in five (by up to 1.2 eV, or about 50%), and in a sixth only one of them found a minimum with the molecule whole. So a lower structure is missed in a few per cent or more. In 25 cases, 1.3 to 2 times the area moved the energy by 0.02 eV on average (1%), and 0.19 at most. In 27 cases on nine crystalline faces, a slab half as thick again moved it by 0.01 eV on average (1%) and 0.08 at most, but on rutile TiO₂(110) the thickness moved it by up to 0.3 eV (12%).", "doubts": ["Some of these results are doubtful; see the notes after them."], "adsorption_energy_eV": {"r²SCAN+rVV10": -3.05, "rev-vdW-DF2": -2.49, "RPBE-D3": -2.19, "HSE06-D3": -3.13, "ωB97M-V": -3.13}, "agreement": "The 5 functionals agree on the sign. They span 0.94 eV, or 31% of r²SCAN+rVV10's value.", "lower_product_from_another_start": {"about": "So in r²SCAN+rVV10 the whole adsorbate is at best metastable. The barrier to this wasn't calculated and may be high, and other products may lie lower.", "binding": "It is split into F5MoO (with O from the slab, bonded to the surface's La) and F (bonded to the surface's La). Within the adsorbate 1 Mo–F bond opened. Within the slab 3 La–O bonds opened.", "energy_from_the_same_zero_eV": {"r²SCAN+rVV10": -4.04, "rev-vdW-DF2": -3.51, "RPBE-D3": -3.42, "HSE06-D3": -4.18, "ωB97M-V": -4.3}}, "in_r²SCAN+rVV10": {"geometry": {"about": "A bond here is a distance within 0.4 Å of the sum of two covalent radii, or 0.3 Å with H.", "binding": "Its Mo is bonded to 1 O of the surface; 2 of its F are each bonded to 2 La of the surface; 1 of its F is bonded to 1 La of the surface. Within the slab 1 La–O bond opened.", "bonds_to_the_surface": {"adsorbate Mo (which had bonds to 6 F) to surface O (which had bonds to 3 La)": {"ang": [1.74], "bond_index_ICOBI": [1.5]}, "adsorbate F (which had bonds to 1 Mo) to surface La (which had bonds to 6 O)": {"ang": [2.47, 2.48, 2.54, 2.55, 2.95], "bond_index_ICOBI": [0.27, 0.26, 0.24, 0.24, 0.1]}}, "height_of_its_lowest_F_over_the_outermost_O_ang": 0.67, "its_most_changed_bonds_free_and_adsorbed_ang": {"Mo–F": [[1.829, 2.164], [1.829, 2.156], [1.829, 1.91], [1.829, 1.868]]}, "largest_move_in_the_slab_but_for_H_ang": {"O": 1.89}, "shortest_distance_to_its_periodic_images_ang": 8.18}, "parts_of_the_energy_eV": {"straining_the_slab": 4.02, "straining_the_adsorbate": 4.68, "joining_the_two_in_those_shapes": -11.75}, "rVV10's_term_within_the_whole_eV": -0.4, "bader_charges_e": {"net_on_the_adsorbate's_atoms": -0.8, "at_its_closest_bonds_before_and_after": {"adsorbate Mo (which had bonds to 6 F)": [3.25, 3.08], "surface O (which had bonds to 3 La)": [-1.38, -0.95], "adsorbate F (which had bonds to 1 Mo)": [-0.54, -0.76], "surface La (which had bonds to 6 O)": [2.09, 2.15]}}, "dipole_of_the_free_adsorbate_debye": 0.0, "shift_of_the_vacuum_level_on_adsorption_eV": 1.26, "structure": {"about": "In Å, from the slab's nearest atom, with z along the outward normal.", "cell_ang": [[11.786, 0.0, 0.0], [-5.893, 10.207, 0.0], [0.0, 0.0, 31.0]], "adsorbate": ["Mo -0.94 -0.73 1.27", "F -2.39 -1.72 1.91", "F -1.61 0.92 1.84", "F 0.35 -2.14 1.34", "F -0.08 -0.47 2.88", "F -1.33 -2.18 -0.27", "F -2.52 -0.15 -0.09"], "nearest_atoms_of_the_slab": ["O 0.00 0.00 0.00", "La -3.42 -2.00 -1.58", "La 0.77 -2.05 -1.58", "La -1.38 1.54 -1.61", "O -1.39 -3.01 -3.11", "O -3.37 -4.27 -1.05", "O -3.16 0.19 -3.03", "O 0.64 -4.31 -1.15", "O -3.35 2.61 -1.08", "O -5.34 -0.83 -1.05", "La -1.39 -5.37 -1.55", "La -5.32 1.45 -1.54", "O 2.65 -0.85 -1.03"]}}, "orbital_levels_from_the_vacuum_eV": {"about": "A thin slab's edges differ from a thick crystal's, and may be those of either face. An empty level within 1.2 eV of the vacuum is left out.", "r²SCAN+rVV10": {"clean_slab_over_the_whole_zone": {"highest_filled": -5.74, "lowest_empty": -1.34}, "free_adsorbate": {"highest_filled": -11.13, "lowest_empty": -6.26}, "clean_slab_on_the_mesh": {"highest_filled": -5.81, "lowest_empty": -1.34}, "with_the_adsorbate_on_the_mesh": {"highest_filled": -7.03, "lowest_empty": -5.0, "shares_of_those_on_the_adsorbate": [0.0, 0.81]}}, "HSE06": {"clean_slab_over_the_whole_zone": {"highest_filled": -6.36}, "free_adsorbate": {"highest_filled": -12.32, "lowest_empty": -6.09}, "clean_slab_on_the_mesh": {"highest_filled": -6.44}, "with_the_adsorbate_on_the_mesh": {"highest_filled": -7.72, "lowest_empty": -4.75, "shares_of_those_on_the_adsorbate": [0.0, 0.81]}}}, "notes_on_the_results": {"doubts": ["It counts as whole, but has 1 Mo–F bond stretched by over 18%, and so has gone part of the way to a reaction."]}, "runs_below": "They are those on the slab with its adsorbate, and any that ran out of memory. The references' had like inputs, and are left out with their warnings. The first steps were stopped after six on purpose, which the DFT code can call a failure.", "run_times": ["relaxations with a learned potential, and not DFT (97 atoms): 20 s on one shared H100.", "search for poses with the learned potential PET-MAD-S 1.6.0 and D3 (97 atoms): 1,132 s on 16 vCPUs (AMD EPYC).", "r²SCAN+rVV10 first steps from several poses in the DFT code, 3 runs (97 atoms): 144 to 569 s each on 8 vCPUs (AMD EPYC, Intel Xeon).", "r²SCAN+rVV10 relaxation, 3 runs (97 atoms): 206 to 605 s each on 8 vCPUs (Intel Xeon).", "r²SCAN+rVV10 single point, 2 runs (97 atoms): 269 to 440 s each on 8 vCPUs (AMD EPYC, Intel Xeon).", "rev-vdW-DF2 and RPBE single points, 2 runs (97 atoms): 94 to 237 s each on 8 vCPUs (Intel Xeon).", "HSE06 single point, 2 runs (97 atoms): 595 to 602 s each on 8 vCPUs (AMD EPYC, Intel Xeon).", "ωB97M-V single point, 2 runs (97 atoms): 1,549 to 4,249 s each on 8 vCPUs (AMD EPYC, Intel Xeon)."]}